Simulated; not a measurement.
{"formula": "Mo3Se2S4", "space_group": "P-6m2", "property": "electronic permittivity and Born charges", "method": {"name": "HSE06 perturbation theory, with the ions held, on the structure from r²SCAN+rVV10", "program": "dft", "known_error": "In our tests of HSE06 on 19 crystals without moments, the electronic permittivity was typically 2% from the measured one, and at worst 35% too low."}, "notes": ["The indices and the reflectance, at normal incidence, hold well below the gap and above the vibrations, and the polarisability is by Clausius and Mossotti's relation. A single permittivity is a mean over directions, and the single index and the reflectance follow from the mean electronic permittivity. The principal indices are listed lowest first, and the birefringence is their spread.", "Tensors have x along a and y in the plane of a and b, and a Born tensor is that of the atom at its site's listed position, with a row for each direction of the field. An element's sites are numbered in the structure's order.", "The structure's stability wasn't tested in HSE06."], "caution": "Some of these results are doubtful; see the notes after them.", "structure": {"cell": {"a": 3.214, "c": 19.584}, "sites": [["Mo", "1a", 0, 0, 0], ["Mo", "2h", "1/3", "2/3", 0.3269], ["Se", "2h", "1/3", "2/3", 0.0863], ["S", "2g", 0, 0, 0.2481], ["S", "2g", 0, 0, 0.4057]], "relaxed_in": "r²SCAN+rVV10", "starting_structure": "a calculated one from the Alexandria database"}, "values": {"electronic_permittivity": 11.3, "refractive_index": 3.36, "principal_refractive_indices": [2.251, 3.797, 3.797], "birefringence": 1.545, "reflectance_below_the_gap": 0.293, "electronic_polarisability_Å3_per_formula_unit": 32.4, "electronic_permittivity_tensor": [[14.4, 0, 0], [0, 14.4, 0], [0, 0, 5.07]], "born_charges_e": [{"site": "Mo1", "mean": -1.45, "tensor": [[-1.9, 0, 0], [0, -1.9, 0], [0, 0, -0.55]]}, {"site": "Mo2", "mean": -0.8, "tensor": [[-0.98, 0, 0], [0, -0.98, 0], [0, 0, -0.45]]}, {"site": "Se", "mean": 0.73, "tensor": [[0.96, 0, 0], [0, 0.96, 0], [0, 0, 0.27]]}, {"site": "S1", "mean": 0.41, "tensor": [[0.48, 0, 0], [0, 0.48, 0], [0, 0, 0.26]]}, {"site": "S2", "mean": 0.39, "tensor": [[0.48, 0, 0], [0, 0.48, 0], [0, 0, 0.19]]}]}, "ground_state": {"method": "r²SCAN+rVV10", "program": "dft", "energy_above_hull_meV_per_atom": 20, "magnetic_order": "none"}, "notes_on_the_results": {"notes": ["Where the gap without exact exchange is narrow or closed, as it is here, HSE06's electronic permittivity can be far off.", "The remaining notes are on the crystal's structure and ground state.", "In a separate calculation of its elastic constants at 0 K, a strain lowered the structure's energy, so it came out mechanically unstable. These values are for it undistorted.", "At its size, the gap in r²SCAN+rVV10 is typically 20 to 40% too narrow, by our tests, and can be under half the real one."]}, "run_times": {"this_property": ["HSE06 single point (9 atoms, 98 k-points): 15 s on 16 vCPUs (AMD EPYC).", "HSE06 DFPT permittivity and Born charges with their ground state (9 atoms, 98 k-points, 128-point k-mesh for the field's response in a reduced basis, 1,936-point k-mesh for the sum of the electric susceptibility, 16-point k-mesh for the exact exchange in that response): 22 min on 32 vCPUs (Intel Xeon).", "Together these used 12 vCPU-hours."]}}